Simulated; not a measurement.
{"formula": "RbLiRe2O8", "space_group": "C2/m", "property": "relaxed structure and formation energy", "method": {"name": "r²SCAN", "program": "our DFT code", "known_error": "On oxides and halides in our tests, it missed measured formation enthalpies by 0.07 eV per atom and volumes by 1% on average. Its competing phases and elements may have used any of our builds. Put on one zero, their energies agreed within 0.13 meV per atom in nine of ten, but about one magnetic run in fifty ended in another state."}, "notes": ["A learned potential took the relaxation's first steps, and DFT finished it. No distortion of lower symmetry was looked for, except any that an order of spins or orbitals brings, so the crystal may be unstable against one.", "The values with spin–orbit coupling rest on a further run, with no atom moved. All the others leave it out. In our tests on six compounds, our DFT code and VASP differed by 0.01 eV per atom on average in the coupling's effect on the formation energy.", "The hull is built from a list of measured and predicted phases of these elements, in the same method. Most of those were relaxed by a learned potential and then loosely by DFT, which in a few left the potential's cell as it was.", "In our tests the cohesive energies of 22 transition metals missed by 0.4 eV per atom on average, and a compound carries its elements' errors in proportion.", "A label such as O1 counts that element's sites, in the structure's order.", "The formation energy is relative to bcc Rb, bcc Li, hcp Re and O₂ molecules.", "Our list of phases has no other structure of this formula, so none was compared.", "The gap in r²SCAN is typically 20 to 30% too narrow, by our tests."], "structure": {"cell": {"a": 11.44, "b": 5.557, "c": 7.331, "beta": 116.26}, "sites": [["Rb", "2a", 0, 0, 0], ["Li", "2d", 0, 0.5, 0.5], ["Re", "4i", 0.1947, 0, 0.6629], ["O", "4i", 0.1827, 0, 0.4196], ["O", "4i", 0.356, 0, 0.8392], ["O", "8j", 0.1157, 0.2495, 0.6975]], "relaxed_in": "r²SCAN", "before_relaxation": {"source": "a calculated one from the Alexandria database", "space_group": "C2/m", "cell": {"a": 12.256, "b": 5.668, "c": 7.642, "beta": 119.02}, "sites": [["Rb", "2a", 0, 0, 0], ["Li", "2d", 0, 0.5, 0.5], ["Re", "4i", 0.1927, 0, 0.6609], ["O", "4i", 0.1773, 0, 0.4211], ["O", "4i", 0.3505, 0, 0.8426], ["O", "8j", 0.1179, 0.2498, 0.6908]]}}, "values": {"formation_energy_eV_per_atom": -1.976, "energy_above_hull_meV_per_atom": 48, "cohesive_energy_eV_per_atom": 5.32, "band_gap_eV": 4.66, "gap_is_direct": true, "least_direct_gap_eV": 4.66, "density_g_per_cm3": 4.71, "volume_Å3_per_atom": 17.42, "magnetic_order": "none", "formation_energy_with_spin_orbit_eV_per_atom": -1.965, "band_gap_with_spin_orbit_eV": 4.62, "least_direct_gap_with_spin_orbit_eV": 4.63, "dimensions_of_bonding": 3, "is_polar": false, "nearest_neighbours_Å": {"Re–O": 1.72, "Li–O": 2.02, "Rb–O": 2.85}, "neighbours": {"Rb": "10 O (2 at 2.85, 4 at 3.18 and 4 at 3.35 Å)", "Li": "4 O at 2.02 Å [LiO₄ square, angles 87 to 93°]", "Re": "4 O (1 at 1.72 and 3 at 1.73 Å) [ReO₄ tetrahedron]", "O1": "1 Re at 1.73 Å and 1 Rb at 2.85 Å", "O2": "1 Re at 1.72 Å and 2 Rb at 3.18 Å", "O3": "1 Re at 1.73 Å, 1 Li at 2.02 Å and 1 Rb at 3.35 Å"}, "shortest_distances_of_other_pairs_Å": {"Li–Re": 3.43, "Rb–Re": 3.99}, "lowest_mixture_of_other_formulas": [{"formula": "LiReO4", "space_group": "P-1", "share_of_atoms": 0.5, "formation_energy_eV_per_atom": -1.997, "structure_is_from": "the Materials Project"}, {"formula": "RbReO4", "space_group": "I4_1/a", "share_of_atoms": 0.5, "formation_energy_eV_per_atom": -2.05, "structure_is_from": "the Materials Project"}], "energy_above_that_mixture_meV_per_atom": 48}, "notes_on_the_results": {"notes": ["Through its 4 O, Li shares corners with 4 Re. Through its 4 O, Re shares corners with 2 Li. That count leaves out Rb.", "No moments survive from a start with parallel spins.", "The band gap is direct, at Γ. The valence bands are as high at the zone-boundary point k = (1, 0, −0.5), to within 0.01 eV. The conduction bands are as low at a point near k = (0.09, 0, −0.24), to within 0.01 eV. Here k is in the reciprocal axes of the conventional cell."]}, "run_times": {"relaxation_and_ground_state": ["The learned potential PET-MAD, first guess at the structure, which DFT may not use (12 atoms): 15 s on 4 vCPUs (AMD EPYC).", "Our DFT code, r²SCAN single point, 3 runs (12 atoms): from 6 s (30 k-points) to 20 s (200 k-points) on 4 vCPUs (Intel Xeon), summing to 43 s.", "Our DFT code, r²SCAN relaxation (12 atoms, 48 k-points, 7 steps): 22 s on 4 vCPUs (Intel Xeon).", "Our DFT code, r²SCAN single point with band energies (12 atoms, 48 k-points, bands at 88 k-points): 5 s on 16 vCPUs (AMD EPYC).", "Our DFT code, r²SCAN single point with band energies (12 atoms, 48 k-points, bands at 50 k-points): 14 s on 4 vCPUs (Intel Xeon).", "Our DFT code, r²SCAN+SOC single point with band energies (12 atoms, 30 k-points, bands at 10 k-points): 13 s on 16 vCPUs (Intel Xeon).", "Together these used 11 vCPU-minutes."]}}